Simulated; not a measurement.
{"formula": "LiTi2O4", "space_group": "Fd-3m", "property": "sound speeds, the Debye temperature, and rough estimates of the thermal conductivity", "method": {"name": "Christoffel's equation for sound, starting from the crystal as relaxed in PBE", "program": "dft", "run_in": "PBE", "by_quantity": ["Debye temperature, longitudinal speed of sound, transverse speed of sound: PBE, from the elastic constants"], "in_general": "The elastic constants, from strained cells in the ground state's own method, give the speeds and the Debye temperature. Cahill's model gives the conductivity of a glass, and Slack's formula a rough one for the crystal, with no scattering calculated and the anharmonicity guessed from Poisson's ratio. In our test on 51 measured crystals, with r²SCAN's elastic constants, Slack's was typically off by a factor of 2.6, either way. The ground state's own program gives the stresses. Our own scripts fit the elastic constants to them, and apply the published formulas."}, "structure": {"origin_choice": 2, "cell": {"a": 8.443}, "sites": [["Li", "8a", 0.125, 0.125, 0.125], ["Ti", "16d", 0.5, 0.5, 0.5], ["O", "32e", 0.2625, 0.2625, 0.2625]], "relaxed_in": "PBE", "starting_structure": "a measured one from the Crystallography Open Database"}, "values": {"longitudinal_sound_speed_of_a_polycrystal_in_km/s": 7.77, "shear_sound_speed_of_a_polycrystal_in_km/s": 4.31, "Debye_mean_of_the_sound_speeds_in_km/s": 4.78, "highest_sound_speed_in_any_direction_in_km/s": 8.14, "lowest_sound_speed_in_any_direction_in_km/s": 3.69, "acoustic_impedance_of_a_polycrystal_in_MRayl": 28.6, "Debye_temperature_from_the_elastic_constants_in_K": 645, "least_lattice_thermal_conductivity_at_300_K_by_Cahill's_model_in_W/(m_K)": 1.42, "lattice_thermal_conductivity_at_300_K_by_Slack's_formula_in_W/(m_K)": null}, "notes_on_the_results": {"notes": ["Sound, from the elastic constants by the DFT code's PBE: in a polycrystal 7.77 km/s lengthwise and 4.31 in shear, from a bulk modulus of 131 GPa, a shear modulus of 68.4 GPa and a density of 3.68 g/cm³. Its acoustic impedance is 28.6 MRayl.", "The three waves' speeds in km/s are 7.33, 4.79 and 4.79 along a. Over all directions they range from 3.69 to 8.14.", "Debye temperature: 645 K, from a mean speed of 4.78 km/s, which is over the single crystal's directions and weights the slowest waves most.", "Cahill's model gives 1.42 W/(m K) at 300 K for the conductivity that its lattice would have as a glass, which is roughly the least that it could have.", "In PBE it is a metal, whose electrons carry and scatter heat, so Slack's estimate is left out."]}, "run_times": {"this_calculation": ["PBE relaxation in a fixed cell for the elastic constants, 2 runs (14 atoms, 12×12×12 k-mesh): 59 s (5 steps) and 76 s (6 steps) on 16 vCPUs (Intel Xeon)."]}}